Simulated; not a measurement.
{"material": "PtSeS on WSSe", "family": "stacked monolayers of transition-metal dichalcogenides", "design": {"first": "WSSe", "second": "PtSeS"}, "what": "The band offsets of one monolayer on another. The barrier for an electron is the second sheet's conduction edge less the first's, and for a hole the first's valence edge less the second's. Where a sheet's two faces are of different elements, the one named last faces the other sheet. A polar sheet's free structure may be given either way up. No sheet's stability was tested. Structures are Cartesian, in Å.", "method": "Each free sheet is relaxed in r²SCAN+rVV10 within its structure type, after a rough relaxation in PBEsol. Its band edges against the vacuum are HSE06's, with r²SCAN's shift by spin–orbit coupling. A slightly strained common cell, relaxed in r²SCAN+rVV10, adds the dipole that joining makes. It stands for a twisted or incommensurate stack, on which the spacing and binding depend. The sheets' mixing of states and screening of each other are left out, as are excitons, and an alloy is one ordered cell. All is in VASP, without spin polarisation.", "check_against_measurements": {"summary": "Five measured barriers for electrons, all between dichalcogenides of Mo, W or Pt, were missed by 0.07 eV on average, and the difference between two that share a sheet by 0.13 eV, against 0.29 for predicting no change. Three are differences of excitons' energies that neglect their binding, so are probably too small (Baranowski 2017, Catanzaro 2023, Zhao 2024), one is converted from a valence offset (Li 2021, with Goryca 2019's gaps), and the only one from tunnelling spectra was missed by 0.26 eV (Zhang 2025). No polar sheet, no sheet of Zr, Hf or Pd, and no gap or binding energy was checked.", "properties": {"barrier for electrons": {"bar": "missed, with only five measured junctions and four independent changes, where it asks for six of each (their error in a change was 0.13 eV, against 0.29 for predicting none)", "least_change_taken_as_resolved": "0.3 eV"}}, "failed": {"barrier for holes": "an error in a change of 1.12 eV, against a bar of 0.35 and 1.07 for predicting no change, mostly through three doubtful measurements among nine"}}, "first": {"name": "WSSe", "formula": "WSeS", "structure_type": "trigonal prisms, like MoS₂", "edges_against_the_facing_vacuum_eV": {"r2SCAN": {"valence": -5.272, "conduction": -3.432}, "HSE06": {"valence": -5.459, "conduction": -3.272}, "HSE06_with_spin_orbit_shift": {"valence": -5.229, "conduction": -3.325}}, "edges_in_this_cell's_zone": ["K", "K"], "gap_eV": 1.904, "least_direct_gap_eV": 1.904, "vacuum_rise_from_far_to_facing_side_eV": -0.709, "before_relaxing": {"symbols": ["S", "W", "Se"], "cell": [[3.1702, 0.0, 0.0], [-1.5851, 2.745474, 0.0], [0.0, 0.0, 17.387262]], "positions": [[0.0, 1.830316, 7.0], [0.0, 0.0, 8.583144], [0.0, 1.830316, 10.387262]]}, "relaxed": {"symbols": ["S", "W", "Se"], "cell": [[3.237731, 0.0, 0.0], [-1.618866, 2.803957, 0.0], [0.0, 0.0, 17.230382]], "positions": [[-0.0, 1.869305, 7.0], [-0.0, 0.0, 8.529773], [-0.0, 1.869305, 10.230382]]}}, "second": {"name": "PtSeS", "formula": "PtSeS", "structure_type": "octahedra, like CdI₂", "edges_against_the_facing_vacuum_eV": {"r2SCAN": {"valence": -6.623, "conduction": -4.838}, "HSE06": {"valence": -6.923, "conduction": -4.655}, "HSE06_with_spin_orbit_shift": {"valence": -6.786, "conduction": -4.675}}, "edges_in_this_cell's_zone": ["Γ", "0.45 Å⁻¹ from Γ"], "gap_eV": 2.111, "least_direct_gap_eV": 2.29, "vacuum_rise_from_far_to_facing_side_eV": 0.744, "before_relaxing": {"symbols": ["S", "Pt", "Se"], "cell": [[3.4463, 0.0, 0.0], [-1.72315, 2.984583, 0.0], [0.0, 0.0, 16.970596]], "positions": [[-0.0, 1.989722, 7.0], [0.0, 0.0, 8.359818], [1.72315, 0.994861, 9.970596]]}, "relaxed": {"symbols": ["S", "Pt", "Se"], "cell": [[3.606292, 0.0, 0.0], [-1.803146, 3.12314, 0.0], [0.0, 0.0, 16.576884]], "positions": [[-0.0, 2.082093, 7.0], [-0.0, 0.0, 8.224162], [1.803146, 1.041047, 9.576884]]}}, "alignment": "type II, with electrons in PtSeS and holes in WSSe, 0.72 eV apart", "barriers_from_first_into_second_eV": {"electron": -1.189, "hole": 1.396}, "stack": {"principal_strains": [[-0.0088, -0.0088], [0.009, 0.009]], "spacing_A": 3.434, "rigid_binding_meV_per_A2": 16.45, "rise_of_second_sheet_by_the_dipole_eV": 0.161, "before_relaxing": {"symbols": ["S", "W", "Se", "S", "W", "Se", "S", "W", "Se", "S", "W", "Se", "S", "W", "Se", "S", "W", "Se", "S", "W", "Se", "S", "W", "Se", "S", "W", "Se", "S", "Pt", "Se", "S", "Pt", "Se", "S", "Pt", "Se", "S", "Pt", "Se", "S", "Pt", "Se", "S", "Pt", "Se", "S", "Pt", "Se"], "cell": [[9.627655, 0.0, 0.0], [-4.813829, 8.337794, 0.0], [0.0, 0.0, 23.146266]], "positions": [[0.0, 1.852843, 7.0], [0.0, 0.0, 8.529773], [0.0, 1.852843, 10.230382], [-1.60461, 4.632108, 7.0], [-1.60461, 2.779265, 8.529773], [-1.60461, 4.632108, 10.230382], [-3.209219, 7.411372, 7.0], [-3.209219, 5.558529, 8.529773], [-3.209219, 7.411372, 10.230382], [3.209219, 1.852843, 7.0], [3.209218, 0.0, 8.529773], [3.209219, 1.852843, 10.230382], [1.604609, 4.632108, 7.0], [1.604609, 2.779265, 8.529773], [1.604609, 4.632108, 10.230382], [-1e-06, 7.411372, 7.0], [-1e-06, 5.558529, 8.529773], [-1e-06, 7.411372, 10.230382], [6.418437, 1.852843, 7.0], [6.418437, 0.0, 8.529773], [6.418437, 1.852843, 10.230382], [4.813827, 4.632108, 7.0], [4.813827, 2.779265, 8.529773], [4.813827, 4.632108, 10.230382], [3.209218, 7.411372, 7.0], [3.209218, 5.558529, 8.529773], [3.209218, 7.411372, 10.230382], [5.811518, 0.964076, 13.569382], [7.186896, 2.552227, 14.793544], [5.123827, 2.949264, 16.146266], [3.060758, 3.346303, 13.569382], [4.436137, 4.934454, 14.793544], [2.373068, 5.331491, 16.146266], [-2.44076, 8.110756, 13.569382], [3.748448, 1.361113, 14.793544], [1.685379, 1.758151, 16.146266], [0.309999, 5.728529, 13.569382], [1.685378, 7.31668, 14.793544], [-0.377691, 7.713718, 16.146266], [-0.37769, 2.155189, 13.569382], [0.997689, 3.74334, 14.793544], [-1.06538, 4.140378, 16.146266], [3.748447, 6.919643, 13.569382], [0.31, 0.17, 14.793544], [7.874586, 0.567038, 16.146266], [6.499207, 4.537416, 13.569382], [-1.75307, 6.125567, 14.793544], [5.811516, 6.522604, 16.146266]]}, "relaxed": {"symbols": ["S", "W", "Se", "S", "W", "Se", "S", "W", "Se", "S", "W", "Se", "S", "W", "Se", "S", "W", "Se", "S", "W", "Se", "S", "W", "Se", "S", "W", "Se", "S", "Pt", "Se", "S", "Pt", "Se", "S", "Pt", "Se", "S", "Pt", "Se", "S", "Pt", "Se", "S", "Pt", "Se", "S", "Pt", "Se"], "cell": [[9.627655, 0.0, 0.0], [-4.813829, 8.337794, 0.0], [0.0, 0.0, 23.233392]], "positions": [[0.000819, 1.854206, 7.0], [-0.000541, -0.001508, 8.536726], [0.003557, 1.848712, 10.245495], [-1.604314, 4.632744, 7.003251], [8.02432, 2.781104, 8.540961], [-1.600622, 4.632215, 10.2583], [-3.207869, 7.409584, 7.001512], [-3.209318, 5.55627, 8.543744], [-3.214478, 7.407794, 10.252828], [3.210171, 1.852547, 7.002454], [3.208901, -0.001338, 8.543769], [3.208869, 1.848883, 10.258054], [1.604708, 4.632296, 7.003388], [1.607096, 2.779595, 8.542138], [1.604511, 4.632106, 10.258676], [-0.000667, 7.411423, 7.003463], [0.000628, 5.559139, 8.543984], [-0.001044, 7.412503, 10.259547], [6.417671, 1.854118, 7.001554], [6.415759, 0.002077, 8.541612], [6.422439, 1.856878, 10.25359], [4.813364, 4.631487, 7.003032], [4.813452, 2.77978, 8.544614], [4.811913, 4.633583, 10.259318], [3.206942, 7.410511, 7.000638], [3.207961, 5.558271, 8.543417], [3.205382, 7.416552, 10.248549], [5.809214, 0.960582, 13.689318], [7.186032, 2.552891, 14.896234], [5.12471, 2.949059, 16.233392], [3.061968, 3.34792, 13.684411], [4.436974, 4.933397, 14.897819], [2.373105, 5.331545, 16.231499], [-2.435305, 8.114492, 13.689588], [3.748717, 1.361209, 14.897476], [1.684918, 1.758422, 16.231167], [0.309078, 5.726862, 13.683911], [1.684512, 7.315661, 14.894229], [-0.377548, 7.713956, 16.230627], [-0.381733, 2.159396, 13.695785], [0.998035, 3.744376, 14.895597], [-1.065385, 4.140531, 16.230505], [3.752495, 6.913662, 13.692583], [0.310251, 0.17009, 14.894238], [7.8737, 0.56688, 16.229832], [6.497491, 4.538016, 13.686093], [-1.752407, 6.125567, 14.895193], [5.811923, 6.523211, 16.230927]]}}, "run_times": ["r²SCAN+rVV10 relaxation of a free sheet in VASP, on 10×10 k-points (3 atoms): 328 s on 16 vCPUs (Intel Xeon).", "r²SCAN and HSE06 bands of a free sheet in VASP, on 18×18 k-points, 2 runs (3 atoms): 274 to 591 s each on 16 vCPUs (AMD EPYC).", "r²SCAN bands of a free sheet with spin–orbit coupling in VASP, on 36×36 k-points, 2 runs (3 atoms): 374 to 524 s each on 16 vCPUs (AMD EPYC, Intel Xeon).", "r²SCAN+rVV10 relaxation of a free sheet in VASP, on 9×9 k-points (3 atoms): 334 s on 16 vCPUs (Intel Xeon).", "r²SCAN+rVV10 search for the stack's spacing in VASP, on 3×3 k-points (48 atoms): 1,763 s on 16 vCPUs (Intel Xeon).", "r²SCAN+rVV10 relaxation of the stack in VASP, on 3×3 k-points (48 atoms): 2,082 s on 16 vCPUs (Intel Xeon).", "r²SCAN+rVV10 energy and dipole of the stack in VASP, on 3×3 k-points (48 atoms): 831 s on 16 vCPUs (Intel Xeon).", "r²SCAN+rVV10 energy and dipole of the stack's lower sheet in VASP, on 3×3 k-points (27 atoms): 651 s on 16 vCPUs (Intel Xeon).", "r²SCAN+rVV10 energy and dipole of the stack's upper sheet in VASP, on 3×3 k-points (21 atoms): 297 s on 16 vCPUs (Intel Xeon)."]}